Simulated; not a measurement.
{"formula": "Pt2Si", "space_group": "I4/mmm", "property": "dilute substitutional solute", "of": {"solute": "Ag"}, "method": {"name": "r²SCAN supercell, relaxed in a fixed cell and corrected for its strain", "program": "our DFT code", "known_error": "In pure non-magnetic metals, plain r²SCAN missed 22 measured heats of solution by 0.13 eV on average and up to 0.5, 32 changes of volume by 0.6 Å³ and up to 3.8, with transition metals' the worst, and 18 bindings with a vacancy by 0.07 eV and up to 0.2, and all three heats at saturation were 0.3 to 0.7 eV too high; no compound was checked."}, "notes": ["One atom of Ag took the place of one of Pt or Si in a supercell of 48 atoms that repeats every 9.9 Å, and the atoms were relaxed in the fixed cell. Each of two unlike sites was calculated.", "No site between the atoms was calculated. Each relaxation kept its starting symmetry, so a lower form with less would have been missed. Zero-point motion and the entropy of vibrations are left out.", "The values leave out spin–orbit coupling."], "values": {"replaces": "Pt", "heat_of_solution_from_its_element_eV": 0.89, "chemical_potential_of_the_replaced_atom_for_that_heat_from_its_element_eV": -0.92, "heat_of_solution_at_saturation_eV": 0.89, "change_of_volume_Å3_per_solute_atom": 3.0}, "structure": {"cell": {"a": 3.945, "c": 5.952}, "sites": [["Pt", "4d", 0, 0.5, 0.25], ["Si", "2a", 0, 0, 0]], "relaxed_in": "r²SCAN", "starting_structure": "a measured one from the Crystallography Open Database"}, "ground_state": {"method": "r²SCAN", "program": "our DFT code", "energy_above_hull_meV_per_atom": 0, "magnetic_order": "none"}, "repeats": [{"of": "a solute", "report": ["Ag as a solute, by VASP in r²SCAN, with the atoms where our DFT code left them, and our DFT code's values in brackets: its heat of solution is 0.88 eV (0.89), its heat at saturation is 0.88 eV (0.89) and it changes the volume by 2.9 Å³ (3.0).", "Only the sites that gave those values were repeated. The repeat keeps the first calculation's atoms and supercell, so it doesn't show whether a lower form was missed, or test the supercell's size. It takes the first calculation's corrections for finer k-points and for the cell's swelling, its bulk modulus, and its chemical potentials as counted from the elements."], "run_times": {"this_calculation": ["Our DFT code, r²SCAN single point (3 atoms, 432 k-points): 3 s on 4 vCPUs (Intel Xeon 6975P-C)."]}}], "notes_on_the_results": {"notes": ["Its heat of solution on Pt is 0.89 eV, counted from fcc Ag (space group Fm-3m). That is for the growth of the host that favours the solute most, with a chemical potential, counted from the element at 0 K, of −0.92 eV for Pt, in equilibrium with solid Pt₆Si₅ from the Materials Project. It would be 1.25 eV on Si, in the growth that favours each. So those differences aren't site preferences. In a growth in which the host is poorest in Pt, the Ag prefers the site of Pt to that of Si by 1.78 eV. In a growth in which the host is poorest in Si, the Ag prefers the site of Si to that of Pt by 0.35 eV. None of the compounds of Ag that were calculated would form first in that growth, so the heat at saturation is the same. The higher that is, the less dissolves.", "Relaxing moves the nearest atoms: 4 Si by 0.09 Å outwards on average; 4 Pt by 0.02 Å inwards on average. By the cell's stress and the host's bulk modulus, each atom of Ag would swell the crystal by 3.0 Å³, or 19% of a mean atom's volume. The Ag has next to no moment."]}, "run_times": {"this_property": ["Our DFT code, r²SCAN single point, 7 runs: from 9 s (3 atoms, 3,072 k-points) to 84 s (48 atoms, 192 k-points) on 16 vCPUs (AMD EPYC), summing to 4.1 min.", "Our DFT code, r²SCAN relaxation in a fixed cell, 4 runs (48 atoms, 3×3×3 k-mesh): from 18 s (4 steps) to 31 s (5 steps) on 16 vCPUs (AMD EPYC), summing to 1.7 min.", "Its runs, timed or not, include those on the perfect crystal, but not any shared ones behind its elements' energies and its competing phases."]}}